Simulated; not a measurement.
{"formula": "NaLa2CuS4", "space_group": "Cmcm", "property": "orbital make-up of the electronic states", "method": {"name": "r²SCAN+rVV10, with Löwdin's projections of the states", "program": "our DFT code", "known_error": "In our tests on 61 crystals, our DFT code and VASP agreed within 0.05 eV on a centre and 1 point on a share nine times in ten, but another choice of orbitals often changes a share by 10 to 60% of itself, and typically moves a centre by 0.1 eV, or by 0.3 for an early metal's d and 0.7 for a metal's p."}, "notes": ["Our DFT code projects the states on free atoms' orbitals, made orthogonal by Löwdin's method, and our own script averages over energy, so counts and shares are approximate.", "A shell's centre is the mean energy of the middle 80% of its filled states, over all its element's atoms, and its marks are the means around their 10% and 90% points. Its count includes its share of the bonds, so a formally empty shell has one too.", "Energies are from the valence-band top, and states are counted down to −12 eV, or −17 for La 5d and S 3p. A shell may have gaps between its marks, so its centre is a mean and needn't be a level. Weight in a distant band can pull a mark far out, and the centre too.", "The shares of the highest filled and the lowest empty state are means over any states that are degenerate with them. Those within 0.3 eV can differ, since a flatter band nearby can outweigh that state.", "The rest of the states lies in shells that aren't named, such as most elements' outer s, or in no orbital, as between the atoms. Most metals' empty p shells aren't projected on, so their neighbours' counts and shares take in part of that weight.", "The d shell of La is wide enough to take in part of the neighbours' states, so its weight in the filled states can be too high.", "The f shell of La is empty in the free atom, so its count is mixed in from other states, and its weight in the filled states depends much on the projection.", "r²SCAN puts the empty f levels of La too low, so their share of the lowest empty states can be too high.", "The remaining notes are on the crystal's structure and ground state.", "r²SCAN+rVV10 puts Cu's and Ag's filled d levels too high, so such a compound's gap is typically 0.6 to 1.1 eV too narrow, and can close."], "structure": {"cell": {"a": 4.091, "b": 13.617, "c": 14.081}, "sites": [["Na", "4c", 0, 0.1082, 0.25], ["La", "8f", 0, 0.365, 0.0643], ["Cu", "4c", 0, 0.84, 0.25], ["S", "4a", 0, 0, 0], ["S", "4c", 0, 0.4388, 0.25], ["S", "8f", 0, 0.2682, 0.6217]], "relaxed_in": "r²SCAN+rVV10", "starting_structure": "a calculated one, made by putting other elements into a structure from the Materials Project or the Crystallography Open Database and relaxing it with the learned potential PET-OMat"}, "values": {"filled_shells": {"La 5d": {"electrons_per_atom": 1.9, "centre_eV": null, "lower_mark_eV": null, "upper_mark_eV": -1.1}, "La 4f": {"electrons_per_atom": 0.2, "centre_eV": -1.66, "lower_mark_eV": -4.5, "upper_mark_eV": -0.4}, "Cu 3d": {"electrons_per_atom": 9.7, "centre_eV": -1.53, "lower_mark_eV": -3.1, "upper_mark_eV": -0.4}, "S 3p": {"electrons_per_atom": 4.8, "centre_eV": -2.41, "lower_mark_eV": -3.8, "upper_mark_eV": -0.8}}, "shares_within_0.3_eV_of_the_valence_band_top_percent": {"Cu 3d": 48, "S 3p": 43, "La 5d": 4, "La 4f": 3, "the rest": 3}, "shares_within_0.3_eV_of_the_conduction_band_bottom_percent": {"La 5d": 78, "S 3p": 8, "La 4f": 6, "Cu 3d": 1, "the rest": 6}, "shares_of_the_highest_filled_state_percent": {"Cu 3d": 49, "S 3p": 44, "La 4f": 3, "La 5d": 2, "the rest": 1}, "shares_of_the_lowest_empty_state_percent": {"La 5d": 80, "S 3p": 8, "La 4f": 4, "Cu 3d": 3, "the rest": 6}}, "ground_state": {"method": "r²SCAN+rVV10", "program": "our DFT code", "energy_above_hull_meV_per_atom": 66, "magnetic_order": "none"}, "notes_on_the_results": {"notes": ["Part of La 5d lies far down, among the s bands, which pull its lower mark down to −12.0 eV, and can pull its centre too, which comes out at −3.65 eV, so neither is given as a value."]}, "run_times": {"this_property": ["Our DFT code, r²SCAN+rVV10 single point with density of states (16 atoms, 147 k-points, 784-point k-mesh for the density of states): 75 s on 16 vCPUs (Intel Xeon)."]}}